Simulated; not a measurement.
{"formula": "NaNdS2", "space_group": "R-3m", "property": "relaxed structure and formation energy", "method": {"name": "r²SCAN", "program": "our DFT code", "known_error": "On compounds of trivalent lanthanides with 4f in the core in our tests, it missed measured volumes by 1.5% and five formation enthalpies by 0.1 eV per atom on average. Its competing phases and elements may have used one too. Put on one zero, their energies agreed within 0.13 meV per atom in nine of ten, but about one magnetic run in fifty ended in another state."}, "notes": ["A learned potential took the relaxation's first steps, and DFT finished it. No distortion of lower symmetry was looked for, except any that an order of spins or orbitals brings, so the crystal may be unstable against one.", "The hull is built from a list of measured and predicted phases of these elements, in the same method. Most of those were relaxed by a learned potential and then loosely by DFT, which in a few left the potential's cell as it was.", "The formation energy is relative to bcc Na, double hcp Nd and orthorhombic S₈.", "Nd is calculated as trivalent, with its 4f electrons held in the core, so their moment and levels are left out. Its PAW file is pslibrary's, regenerated with an added f projector that was set by agreement with VASP.", "Holding 4f in the core leaves false steps in formation energy from one lanthanide to the next. The energy above the hull mostly cancels these steps. A frozen 4f shell overstates the lanthanides' contraction. In our r²SCAN tests against measured cells, insulators' volumes were typically 2% too large with Pr or Nd and 1 to 2% too small with Dy to Tm, against 0.5% too large with Y, La or Lu.", "The gap in r²SCAN is usually too narrow, but the 4f levels that are left out, above all Pr's and Tb's, can really lie inside a wide gap, and make the real one narrower still."], "values": {"formation_energy_eV_per_atom": -2.08, "energy_above_hull_meV_per_atom": 0, "band_gap_eV": 2.53, "gap_is_direct": false, "least_direct_gap_eV": 3.13, "density_g_per_cm3": 3.93, "volume_Å3_per_atom": 24.47, "magnetic_order_without_4f_moments": "none", "dimensions_of_bonding": 3, "is_polar": false, "nearest_neighbours_Å": {"Nd–S": 2.85, "Na–S": 2.96}, "neighbours": {"Na": "6 S at 2.96 Å [NaS₆ octahedron]", "Nd": "6 S at 2.85 Å [NdS₆ octahedron]", "S": "3 Nd at 2.85 Å and 3 Na at 2.96 Å"}, "lowest_mixture_of_other_formulas": [{"formula": "NaNd5S8", "space_group": "I-4", "share_of_atoms": 0.7, "formation_energy_eV_per_atom": -2.301, "structure_is_by_analogy": true}, {"formula": "Na2S", "space_group": "Fm-3m", "share_of_atoms": 0.3, "formation_energy_eV_per_atom": -1.274, "structure_is_from": "the Materials Project"}], "energy_above_that_mixture_meV_per_atom": -87}, "structure": {"cell": {"a": 4.123, "c": 19.941}, "sites": [["Na", "3a", 0, 0, 0], ["Nd", "3b", 0, 0, 0.5], ["S", "6c", 0, 0, 0.2452]], "relaxed_in": "r²SCAN", "before_relaxation": {"source": "a calculated one from the Materials Project", "space_group": "R-3m", "cell": {"a": 4.122, "c": 19.847}, "sites": [["Na", "3a", 0, 0, 0], ["Nd", "3b", 0, 0, 0.5], ["S", "6c", 0, 0, 0.2454]]}}, "notes_on_the_results": {"notes": ["Through its 6 S, Na shares edges with 6 Na and 6 Nd, and corners with 6 Nd. Through its 6 S, Nd shares edges with 6 Na and 6 Nd, and corners with 6 Na.", "Only estimates put some other structures of this formula higher, so one may still be lower. They rest partly on a stored DFT result in VASP's r²SCAN, shifted by a fit to the scale of our DFT code's r²SCAN, and partly on a structure that a learned potential relaxed, and DFT didn't. The nearest are in space groups I4_1/amd and P6_3/mmc, and are estimated to lie about 5 and 30 meV per atom higher.", "The relaxed crystal is itself among the listed phases, one from the Materials Project, and the Materials Project or the COD lists a sample in its space group.", "No moments survive from a start with parallel spins.", "The band gap is indirect, from a point near k = (0.05, 0.07, 0.06) to the zone-boundary point k = (0, 0.5, 1). The least direct gap lies at the zone-boundary point k = (0, 0.5, 1). Here k is in the reciprocal axes of the conventional cell."]}, "run_times": {"relaxation_and_ground_state": ["The learned potential PET-OMat, first guess at the structure, which DFT may not use (4 atoms): 8 s on 4 vCPUs (Intel Xeon).", "Our DFT code, r²SCAN single point, 2 runs (4 atoms): 7 s (108 k-points, spin-polarised) and 7 s (500 k-points) on 4 vCPUs (AMD EPYC).", "Our DFT code, r²SCAN relaxation (4 atoms, 108 k-points, 6 steps): 8 s on 4 vCPUs (AMD EPYC).", "Our DFT code, r²SCAN single point with band energies, 3 runs (4 atoms, 108 k-points): from 5 s (bands at 16 k-points) to 6 s (bands at 68 k-points) on 4 vCPUs (AMD EPYC), summing to 16 s.", "Together these used 3.1 vCPU-minutes."]}}